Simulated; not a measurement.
{"formula": "V2MoSe4S2", "space_group": "P3m1", "property": "refractive index and optical absorption", "method": {"name": "r²SCAN+rVV10 by independent particles, moved to HSE06's gap, without excitons, local fields, phonons or spin–orbit coupling", "program": "dft", "known_error": "We have no test on magnets, and in our tests on 54 other crystals with direct gaps over 1.2 eV, it missed the refractive index measured below the gap by 3% on average."}, "notes": ["In a magnet one shift for all transitions is crude, and those within an ion's own shell, which colour many such crystals, are missing. Local fields would lower the index and the absorption most for light polarised perpendicular to its layers. In our tests on four layered semiconductors, that index less the one within the layers was 0.2 to 0.6 too high, so a large birefringence may be half the real one, and a small one many times too small or of the wrong sign.", "HSE06 can open a false gap in a magnetic chalcogenide, pnictide or intermetallic compound of V, Cr, Fe, Co or Ni that is really a metal, or make a real gap far too wide: in one of our tests three times the measured one.", "The onsets share the error of HSE06's gap. In our tests on 44 magnetic insulators of 3d metals, HSE06 missed the measured gap, mostly an edge of absorption, by 0.7 eV on average, and was usually too wide.", "The remaining notes are on the crystal's structure and ground state.", "r²SCAN+rVV10 can choose the wrong magnetic order, or give one to a crystal that really has none."], "caution": "The crystal's structure or ground state is in some doubt; see the notes after the results.", "structure": {"cell": {"a": 3.269, "c": 19.658}, "sites": [["V", "1a", 0, 0, 0], ["V", "1b", "1/3", "2/3", 0.33], ["Mo", "1a", 0, 0, 0.6508], ["Se", "1a", 0, 0, 0.2486], ["Se", "1a", 0, 0, 0.4112], ["Se", "1b", "1/3", "2/3", 0.0814], ["Se", "1b", "1/3", "2/3", 0.9187], ["S", "1b", "1/3", "2/3", 0.5731], ["S", "1b", "1/3", "2/3", 0.7284]], "relaxed_in": "r²SCAN+rVV10", "starting_structure": "a calculated one from the Alexandria database"}, "values": {"refractive_index_at_long_wavelengths": 3.65, "electronic_permittivity": 13.3, "refractive_index_at_589_nm": 3.72, "refractive_index_at_589_nm_by_polarisation": {"across c": 4.09, "along c": 2.84}, "birefringence_at_long_wavelengths": 0.877, "birefringence_at_589_nm": 1.248, "abbe_number": null, "onset_of_direct_absorption_at_1_per_μm_eV": 1.16, "onset_above_band_gap_eV": 0.3, "onset_of_direct_absorption_at_10_per_μm_eV": 1.49, "direct_absorption_at_589_nm_per_μm": 21, "efficiency_of_an_ideal_solar_cell_0.5_μm_thick_by_direct_absorption_percent": 21.9}, "ground_state": {"method": "r²SCAN+rVV10", "program": "dft", "energy_above_hull_meV_per_atom": 35, "magnetic_order": "ferrimagnetic", "kind_of_order_is_decided_in_this_method": false}, "notes_on_the_results": {"notes": ["Every transition is moved up by 0.38 eV, which makes the least direct gap 1.16 eV, as in HSE06. The band gap in HSE06 is 0.86 eV, and without phonons nothing is absorbed between the two.", "The transition across r²SCAN+rVV10's least direct gap, at H, is allowed: its Kane energy 2|p|²/m is 1.35 eV, as a mean over polarisations (2.0 across c and 0.00 along c). That is summed over the 2 transitions within about 0.03 eV of the lowest.", "Some polarisation reaches 1 per μm at 1.16 eV, and at 1.70 eV all of them do, a spread of 0.53 eV. By axis, it is first reached at 1.16 eV across c and 1.70 eV along c.", "Up to 8 eV, the mean ε₂, smoothed, has peaks of 13 at 3.1 eV and 14 at 4.1 eV.", "Light of 589 nm lies above the direct gap, so the index there is the real part of a complex one, which we haven't tested and which can change fast with the wavelength. The mean index doesn't rise from 656 nm to 486, where it is 3.99 and 3.61, so it has no Abbe number.", "Sunlight (AM1.5G) offers 52.1 mA/cm² above the band gap of 0.86 eV, of which a film 500 nm thick on a mirror, with no reflection at its front, absorbs 41.6 by direct transitions. With only the radiative loss of a perfect absorber with that gap, a film's efficiency would be 21.9%.", "The remaining notes are on the crystal's structure and ground state.", "The magnetic order is undecided, since the lowest states are too close to rank with confidence. Its opposed V moments are equal, as in an antiferromagnet, and it counts as ferrimagnetic only because no symmetry relates their sites.", "The gap depends on the order: in r²SCAN+rVV10 and on the same k-points, another state, with a net moment of 2.0 μB per formula unit, has a gap that is 0.07 eV narrower.", "Calculated moments can open a gap as narrow as this crystal's in one that is really a metal, as r²SCAN's do in TaSe₂, though a real gap may also be wider."]}, "run_times": {"this_property": ["HSE06 single point with band energies (9 atoms, 98 k-points, bands at 5 k-points, spin-polarised): 1.7 min on 16 vCPUs (AMD EPYC).", "PBEsol+U single point, 4 runs (9 atoms, 25 k-points, spin-polarised): 8 to 22 s each on 4 vCPUs (AMD EPYC), summing to 59 s.", "PBEsol+U search for the lowest filling of the orbitals (9 atoms, 25 k-points, spin-polarised, light settings): 50 s on 4 vCPUs (AMD EPYC).", "HSE06 single point with band energies (9 atoms, 98 k-points, bands at 5 k-points, spin-polarised): 3.2 min on 16 vCPUs (AMD EPYC).", "r²SCAN+rVV10 single point with independent-particle optics, 2 runs (9 atoms, 288 k-points, spin-polarised): 38 s (1 k-point for the optics, 29 empty bands) and 4.3 min (51 empty bands) on 16 vCPUs (AMD EPYC).", "Together these used 2.8 vCPU-hours."]}}